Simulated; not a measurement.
{"formula": "Mg4GeS6", "space_group": "Cc", "property": "orbital make-up of the electronic states", "method": {"name": "r²SCAN, with Löwdin's projections of the states", "program": "our DFT code", "known_error": "In our tests on 61 crystals, our DFT code and VASP agreed within 0.05 eV on a centre and 1 point on a share nine times in ten, but another choice of orbitals often changes a share by 10 to 60% of itself, and typically moves a centre by 0.1 eV, or by 0.3 for an early metal's d and 0.7 for a metal's p."}, "notes": ["Our DFT code projects the states on free atoms' orbitals, made orthogonal by Löwdin's method, and our own script averages over energy, so counts and shares are approximate.", "A shell's centre is the mean energy of the middle 80% of its filled states, over all its element's atoms, and its marks are the means around their 10% and 90% points. Its count includes its share of the bonds, so a formally empty shell has one too.", "Energies are from the valence-band top, and states are counted down to −17 eV. A shell may have gaps between its marks, so its centre is a mean and needn't be a level. Weight in a distant band can pull a mark far out, and the centre too.", "The shares of the highest filled and the lowest empty state are means over any states that are degenerate with them. Those within 0.3 eV can differ, since a flatter band nearby can outweigh that state.", "The rest of the states lies in shells that aren't named, such as most elements' outer s, or in no orbital, as between the atoms. Most metals' empty p shells aren't projected on, so their neighbours' counts and shares take in part of that weight.", "The remaining notes are on the crystal's structure and ground state.", "The gap in r²SCAN is typically 20 to 30% too narrow, by our tests."], "structure": {"cell": {"a": 12.186, "b": 6.945, "c": 12.245, "beta": 110.26}, "sites": [["Mg", "4a", 0, 0.089, 0], ["Mg", "4a", 0.136, 0.3137, 0.3494], ["Mg", "4a", 0.3235, 0.385, 0.691], ["Mg", "4a", 0.3465, 0.1123, 0.0003], ["Ge", "4a", 0.0708, 0.2213, 0.7514], ["S", "4a", 0.123, 0.4786, 0.6768], ["S", "4a", 0.1395, 0.0423, 0.2034], ["S", "4a", 0.145, 0.2721, 0.9405], ["S", "4a", 0.3243, 0.2401, 0.5069], ["S", "4a", 0.3799, 0.2705, 0.1913], ["S", "4a", 0.4528, 0.2811, 0.887]], "relaxed_in": "r²SCAN", "starting_structure": "a calculated one from the Alexandria database"}, "values": {"filled_shells": {"Ge 4s": {"electrons_per_atom": 1.2, "centre_eV": -10.04, "lower_mark_eV": -13.8, "upper_mark_eV": -6.4}, "Ge 4p": {"electrons_per_atom": 2.3, "centre_eV": null, "lower_mark_eV": null, "upper_mark_eV": -2.3}, "S 3p": {"electrons_per_atom": 5.1, "centre_eV": -1.93, "lower_mark_eV": -4.0, "upper_mark_eV": -0.7}}, "shares_within_0.3_eV_of_the_valence_band_top_percent": {"S 3p": 96, "Ge 4p": 1, "the rest": 3}, "shares_within_0.3_eV_of_the_conduction_band_bottom_percent": {"S 3p": 41, "Ge 4s": 34, "Ge 4p": 1, "the rest": 24}, "shares_of_the_highest_filled_state_percent": {"S 3p": 98, "the rest": 2}, "shares_of_the_lowest_empty_state_percent": {"S 3p": 42, "Ge 4s": 36, "the rest": 23}}, "ground_state": {"method": "r²SCAN", "program": "our DFT code", "energy_above_hull_meV_per_atom": 60, "magnetic_order": "none"}, "notes_on_the_results": {"notes": ["Part of Ge 4p lies far down, among the s bands, which pull its lower mark down to −12.1 eV, and can pull its centre too, which comes out at −6.35 eV, so neither is given as a value."]}, "run_times": {"this_property": ["Our DFT code, r²SCAN single point with density of states (22 atoms, 5×5×5 k-mesh, 10×10×10 k-mesh for the density of states): 2.6 min on 16 vCPUs (AMD EPYC)."]}}